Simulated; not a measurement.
{"formula": "BaRhSbO6", "space_group": "P312", "property": "orbital make-up of the electronic states", "method": {"name": "r²SCAN, with Löwdin's projections of the states", "program": "our DFT code", "known_error": "In our tests on 61 crystals, our DFT code and VASP agreed within 0.05 eV on a centre and 1 point on a share nine times in ten, but another choice of orbitals often changes a share by 10 to 60% of itself, and typically moves a centre by 0.1 eV, or by 0.3 for an early metal's d and 0.7 for a metal's p."}, "notes": ["Our DFT code projects the states on free atoms' orbitals, made orthogonal by Löwdin's method, and our own script averages over energy, so counts and shares are approximate.", "A shell's centre is the mean energy of the middle 80% of its filled states, over all its element's atoms, and its marks are the means around their 10% and 90% points. Its count includes its share of the bonds, so a formally empty shell has one too.", "What a shell has below the lowest energy that is counted, as in the 2s bands of N, O and F, is left out, so its count can be short.", "Energies are from the valence-band top, and states are counted down to −12 eV, or −17 for Ba 5p and Sb 5s. A shell may have gaps between its marks, so its centre is a mean and needn't be a level. Weight in a distant band can pull a mark far out, and the centre too.", "The shares of the highest filled and the lowest empty state are means over any states that are degenerate with them. Those within 0.3 eV can differ, since a flatter band nearby can outweigh that state.", "The rest of the states lies in shells that aren't named, such as most elements' outer s, or in no orbital, as between the atoms. Most metals' empty p shells aren't projected on, so their neighbours' counts and shares take in part of that weight.", "The empty d shell of Ba is projected on for the shares, and not for the counts.", "The d shell of Ba is wide enough to take in part of the neighbours' states, so its weight in the filled states can be too high.", "These states are calculated without spin–orbit coupling, which would split Ba 5p and Sb 5p.", "The remaining notes are on the crystal's structure and ground state.", "The magnetic orders were compared without spin–orbit coupling, which is strong on Rh, and can change which is lowest.", "r²SCAN can choose the wrong magnetic order, or give one to a crystal that really has none."], "caution": "The crystal's structure or ground state is in some doubt; see the notes after the results.", "values": {"filled_shells": {"Ba 5p": {"electrons_per_atom": 5.9, "centre_eV": -10.88, "lower_mark_eV": -11.0, "upper_mark_eV": -9.9}, "Rh 4d": {"electrons_per_atom": 6.7, "centre_eV": -4.11, "lower_mark_eV": -6.3, "upper_mark_eV": -0.6}, "Sb 5s": {"electrons_per_atom": 0.7, "centre_eV": -8.02, "lower_mark_eV": -8.6, "upper_mark_eV": -4.4}, "Sb 5p": {"electrons_per_atom": 1.0, "centre_eV": -4.98, "lower_mark_eV": -6.4, "upper_mark_eV": -2.4}, "O 2p": {"electrons_per_atom": 5.0, "centre_eV": -3.03, "lower_mark_eV": -6.2, "upper_mark_eV": -1.2}}, "shares_within_0.3_eV_of_the_valence_band_top_percent": {"O 2p": 50, "Rh 4d": 46, "Ba 5d": 1, "Sb 5p": 1, "Sb 5s": 1, "the rest": 2}, "shares_within_0.3_eV_of_the_conduction_band_bottom_percent": {"Rh 4d": 49, "O 2p": 46, "Ba 5d": 1, "Sb 5p": 1, "the rest": 3}, "shares_of_the_highest_filled_state_percent": {"O 2p": 52, "Rh 4d": 45, "Ba 5d": 1, "Sb 5p": 1, "the rest": 2}, "shares_of_the_lowest_empty_state_percent": {"Rh 4d": 51, "O 2p": 42, "Sb 5p": 3, "Ba 5d": 2, "the rest": 2}}, "structure": {"cell": {"a": 5.269, "c": 5.772}, "sites": [["Ba", "1a", 0, 0, 0], ["Rh", "1d", "1/3", "2/3", 0.5], ["Sb", "1f", "2/3", "1/3", 0.5], ["O", "6l", 0.0051, 0.3908, 0.3065]], "relaxed_in": "r²SCAN", "starting_structure": "a calculated one from the Alexandria database"}, "ground_state": {"method": "r²SCAN", "program": "our DFT code", "energy_above_hull_meV_per_atom": 50, "magnetic_order": "antiferromagnetic"}, "notes_on_the_results": {"notes": ["The highest energy at which Ba 5p holds most of the states is −10.73 eV, and the next band begins 2.05 eV above that.", "The remaining notes are on the crystal's structure and ground state.", "Without a U, the gap in r²SCAN of a compound with moments on an open d shell can be several times too narrow."]}, "run_times": {"this_property": ["Our DFT code, r²SCAN single point with density of states, 2 runs (18 atoms, 147 k-points, 720-point k-mesh for the density of states, spin-polarised): 49 s each on 16 vCPUs (AMD EPYC).", "Of these, the runs added for the analysis of the shells (methods run: r²SCAN) used 13 vCPU-minutes.", "Of these, the runs added for the analysis of the band edges (methods run: r²SCAN) used 13 vCPU-minutes.", "A calculation may also rest on runs that weren't added for it."]}}